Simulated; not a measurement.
{"formula": "PtS", "space_group": "P4_2/mmc", "property": "relaxed structure and ground state", "method": {"name": "PBEsol", "program": "dft", "in_general": "The crystal is relaxed with density functional theory in a plane-wave PAW code, using PBEsol, a GGA functional, with spin. DFT starts from a learned potential's guess (PET-MAD or PET-OMat) where that lies near the starting structure, and from the starting structure too where the guess goes far. A few collinear magnetic orders are tried wherever a moment survives, and the relaxation keeps the starting symmetry unless such an order lowers it. All this is at 0 K, for perfectly ordered crystals, without zero-point energy, spin–orbit coupling, a Hubbard U or long-range dispersion forces."}, "values": {"volume_Å3_per_atom": 18.32, "density_g_per_cm3": 10.3, "formation_energy_eV_per_atom": -0.462, "band_gap_eV": 0.52, "least_direct_gap_eV": 0.52, "magnetic_order": "none"}, "structure": {"cell": {"a": 3.475, "c": 6.068}, "sites": [["Pt", "2c", 0, 0.5, 0], ["S", "2e", 0, 0, 0.25]], "relaxed_in": "PBEsol", "starting_structure": "a measured one from the Crystallography Open Database", "before_relaxation": {"space_group": "P4_2/mmc", "cell": {"a": 3.47, "c": 6.1}, "sites": [["Pt", "2c", 0, 0.5, 0], ["S", "2e", 0, 0, 0.25]]}}, "measured": ["Measured at an unlisted temperature: a = 3.470 Å and c = 6.100 Å (Bannister, Mineralogical Magazine and Journal of the Mineralogical Society, 1932; COD 1011334). Cells that old were often given in kX units, and so may be 0.2% too short. The relaxed volume is 0.2% smaller."], "notes_on_the_results": {"notes": ["Relaxed PtS: space group P4_2/mmc, 4 atoms in the primitive cell, 18.32 Å³ per atom, 10.30 g/cm³", "Neighbours: Pt has 4 S at 2.31 Å [PtS₄ square, angles 82 to 98°]. S has 4 Pt at 2.31 Å. The shortest Pt–Pt distance is 3.47 Å.", "Formation energy: −0.462 eV per atom, from fcc Pt (space group Fm-3m) and orthorhombic S₈ (space group Fddd).", "Magnetism: no moments survive from a start with parallel spins.", "Band gap (PBEsol): 0.52 eV, direct, at M."]}, "run_times": {"this_calculation": ["PBEsol single point, 3 runs (4 atoms): from 3 s (512 k-points) to 5 s (128 k-points, spin-polarised) on 4 vCPUs, summing to 11 s.", "PBEsol relaxation (4 atoms, 294 k-points, 4 steps): 4 s on 4 vCPUs (AMD EPYC).", "PBEsol single point with band energies, 3 runs (4 atoms, 294 k-points): from 1 s (bands at 11 k-points) to 4 s (bands at 167 k-points) on 4 vCPUs (AMD EPYC), summing to 7 s.", "Together these used 88 vCPU-seconds."]}}